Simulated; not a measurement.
{"formula": "Pd2PtB", "space_group": "Pmmn", "property": "electric field gradients and quadrupole couplings", "method": {"name": "r²SCAN", "program": "our DFT code", "known_error": "These runs use's own PAW data, which differ from the ground state's."}, "notes": ["The gradients are for atoms at rest. Vzz is the tensor's principal value of largest size. A coupling is the size of eQVzz/h, for the isotope's tabulated quadrupole moment Q (Stone, IAEA, INDC(NDS)-0833, 2021).", "Spin–orbit coupling is left out, which can move the gradients at and beside Pt. In our tests it moved some heavy elements' by next to nothing, and Bi's in Bi₂Se₃ by over half.", "We haven't compared a gradient at Pt with measurement, so the known error doesn't cover it."], "caution": "Some of these results are doubtful; see the notes after them.", "structure": {"origin_choice": 2, "cell": {"a": 2.822, "b": 7.751, "c": 4.853}, "sites": [["Pd", "4e", 0.25, 0.0714, 0.2418], ["Pt", "2a", 0.25, 0.25, 0.7498], ["B", "2b", 0.25, 0.75, 0.5729]], "relaxed_in": "r²SCAN", "starting_structure": "a calculated one from the Alexandria database"}, "values": {"sites": {"Pd": {"Vzz_1e21_V_per_m2": 1.01, "asymmetry": 0.95, "isotope": "105Pd", "quadrupole_coupling_size_MHz": 16.1, "highest_NQR_line_MHz": 4.3}, "Pt": {"Vzz_1e21_V_per_m2": -4.74, "asymmetry": 0.31, "Vzz_axis": "along b"}, "B": {"Vzz_1e21_V_per_m2": 0.51, "asymmetry": 0.4, "isotope": "11B", "quadrupole_coupling_size_MHz": 0.499, "highest_NQR_line_MHz": 0.256}}}, "ground_state": {"method": "r²SCAN", "program": "our DFT code", "energy_above_hull_meV_per_atom": 22, "magnetic_order": "none"}, "notes_on_the_results": {"notes": ["By Löwdin's projections in our DFT code, Pt's d orbitals hold 8.91 electrons, and dxy + dx²−y² − (dxz + dyz)/2 − dz² is −0.23, with z along the axis of Vzz. These counts move charge from anions to cations, so they compare only between sites with like neighbours, and to about 0.03 electron. A positive imbalance makes Vzz more positive, but uneven p orbitals, which aren't counted, often outweigh it.", "The gradient at Pd and Pt is what is left of large parts that cancel. In our repeats of gradients over 0.3 × 10²¹ V/m² that passed our other checks, our DFT code's and VASP's sizes differed by over a quarter at 3 of 36 sites of Pd.", "At Pd and B, a coarser mesh of k-points may change the gradient by up to a quarter, or by 0.04 × 10²¹ V/m² where it is small.", "Where the asymmetry is near 1, Vzz's sign and axis say little."]}, "run_times": {"this_property": ["Our DFT code, r²SCAN single point with electric field gradients (8 atoms, 3,780 k-points): 86 s on 4 vCPUs (Intel Xeon).", "Our DFT code, r²SCAN single point with electric field gradients on a coarser k-mesh as a check (8 atoms, 1,728 k-points): 69 s on 4 vCPUs (Intel Xeon).", "Our DFT code, r²SCAN single point (8 atoms, 840 k-points): 25 s on 4 vCPUs (AMD EPYC).", "Together these used 12 vCPU-minutes."]}}